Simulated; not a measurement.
{"formula": "C10H14CdN4O4", "space_group": "P-1", "property": "band gap", "method": {"name": "HSE06, without phonons or spin–orbit coupling, but for the values that name the coupling", "program": "dft"}, "notes": ["HSE06's band edges were sought on its k-mesh, at points where the ground state's bands lie at or near their edges, and where its own levels pointed to a narrower gap. So a place that symmetry doesn't fix is usually taken from those bands, and is only rough.", "Coordinates of k are in the reciprocal axes of the conventional cell."], "structure": {"cell": {"a": 5.13, "b": 7.584, "c": 8.948, "alpha": 67.68, "beta": 89.49, "gamma": 73.84}, "sites": [["Cd", "1a", 0, 0, 0], ["C", "2i", -0.0058, 0.6474, 0.6953], ["C", "2i", 0.0896, 0.7784, 0.7394], ["C", "2i", 0.2041, 0.3964, 0.2026], ["C", "2i", 0.4417, 0.7821, 0.3828], ["C", "2i", 0.4262, 0.1933, 0.7724], ["O", "2i", 0.1981, 0.1615, 0.7783], ["O", "2i", 0.4507, 0.7899, 0.1129], ["N", "2i", 0.041, 0.1883, 0.1397], ["N", "2i", 0.2195, 0.2948, 0.1069], ["H", "2i", 0.058, 0.5924, 0.6022], ["H", "2i", 0.2404, 0.8531, 0.6898], ["H", "2i", 0.2346, 0.7749, 0.3703], ["H", "2i", 0.328, 0.4944, 0.19], ["H", "2i", 0.3488, 0.2807, 0.0192], ["H", "2i", 0.4406, 0.9055, 0.4175], ["H", "2i", 0.4333, 0.354, 0.5199]], "relaxed_in": "r²SCAN+rVV10", "starting_structure": "a measured one from the Crystallography Open Database"}, "values": {"band_gap_eV": 5.99, "gap_type": "indirect", "valence_top_at": "Γ", "conduction_bottom_at": "zone-boundary point k = (0, 0.5, 0)", "least_direct_gap_eV": 6.02, "least_direct_gap_at": "near k = (0.04, 0.35, 0.15)", "band_gap_with_spin_orbit_eV": 5.99}, "ground_state": {"method": "r²SCAN+rVV10", "program": "dft", "energy_above_hull_meV_per_atom": 172, "band_gap_eV": 4.86, "magnetic_order": "none"}, "notes_on_the_results": {"notes": ["Spin–orbit coupling doesn't change the gap in r²SCAN on this structure, and so is taken not to change HSE06's.", "The remaining notes are on the crystal's structure and ground state.", "Its volume ends 8% smaller than in the measured structure from which it began. The calculation leaves out thermal and zero-point expansion."], "on_the_method": {"known_error": "In our tests on crystals other than halides to which it gave 4 to 6 eV, HSE06 missed 14 measured band gaps by 0.4 eV on average, nearly always too narrow, and 28 edges of absorption by as much, either way."}}, "run_times": {"this_property": ["HSE06 single point with band energies (33 atoms, 24 k-points, bands at 5 k-points): 24 s on 16 vCPUs (AMD EPYC).", "r²SCAN single point, 2 runs (33 atoms): 5 s (36 k-points) and 12 s (140 k-points) on 16 vCPUs (AMD EPYC).", "r²SCAN single point with band energies, 3 runs (33 atoms, 36 k-points): from 9 s (bands at 15 k-points) to 17 s (bands at 46 k-points) on 16 vCPUs (AMD EPYC), summing to 39 s.", "r²SCAN+SOC single point with band energies (33 atoms, 36 k-points, with a search for the band edges over many further k-points): 17 s on 16 vCPUs (AMD EPYC).", "Together these used 26 vCPU-minutes.", "Of these, the runs added for a study of the band edges with spin–orbit coupling (methods run: r²SCAN, r²SCAN+SOC) used 19 vCPU-minutes.", "A calculation may also rest on runs that weren't added for it."]}}